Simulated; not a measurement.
{"formula": "AgZnPO4", "space_group": "P2_1/c", "property": "elastic stiffness", "method": {"name": "r²SCAN, from the stresses under strains of about 1% with the atoms relaxed, at 0 K", "program": "dft", "known_error": "In our tests of r²SCAN on semiconductors and insulators without moments, the bulk modulus was typically 6% from the measured one (167 crystals), and the shear modulus 4%, mostly too high (57)."}, "notes": ["The constants are the independent ones, in Voigt's notation, with x along a and y in the plane of a and b.", "The first three moduli are a polycrystal's, as Hill's means of Reuss's and Voigt's bounds, and they give the sound speeds and the Debye temperature. The hydrostatic bulk modulus is a single crystal's, in the limit of zero pressure. The minimum conductivity is Cahill's estimate of what vibrations alone would carry in the same solid fully disordered, at high temperature, and isn't the crystal's.", "An elastically stable crystal can still have unstable vibrations.", "The remaining notes are on the crystal's structure and ground state.", "r²SCAN puts Cu's and Ag's filled d levels too high, so such a compound's gap is typically 0.8 to 1.5 eV too narrow, and can close."], "values": {"bulk_modulus_GPa": 69.2, "shear_modulus_GPa": 17.6, "young_modulus_GPa": 48.7, "poisson_ratio": 0.38, "elastically_stable": true, "elastic_constants_GPa": {"C11": 79.6, "C12": 51.4, "C13": 53.7, "C22": 101, "C23": 69.8, "C33": 107, "C44": 25.7, "C55": 14.6, "C66": 14.1, "C15": -2.2, "C25": 5.9, "C35": 4.9, "C46": 1.5}, "density_g_per_cm3": 4.53, "hydrostatic_bulk_modulus_GPa": 67.5, "bulk_modulus_bounds_GPa": [67.5, 70.9], "shear_modulus_bounds_GPa": [16.8, 18.4], "universal_anisotropy_index": 0.52, "bulk_over_shear_modulus": 3.93, "young_moduli_along_x_y_z_GPa": [45.8, 49.4, 52.2], "linear_compressibilities_along_x_y_z_per_TPa": [8.13, 3.92, 2.76], "longitudinal_sound_speed_km_per_s": 4.52, "transverse_sound_speed_km_per_s": 1.97, "mean_sound_speed_km_per_s": 2.23, "debye_temperature_K": 275, "minimum_lattice_thermal_conductivity_W_per_m_K": 0.81}, "structure": {"cell": {"a": 5.119, "b": 10.447, "c": 8.871, "beta": 124.08}, "sites": [["Ag", "4e", 0.1705, 0.1058, 0.4843], ["Zn", "4e", 0.3429, 0.6579, 0.5262], ["P", "4e", 0.3853, 0.1059, 0.2066], ["O", "4e", 0.0709, 0.1221, 0.1905], ["O", "4e", 0.3509, 0.671, 0.1155], ["O", "4e", 0.351, 0.1645, 0.0377], ["O", "4e", 0.4771, 0.5371, 0.7237]], "relaxed_in": "r²SCAN", "starting_structure": "a measured one from the Crystallography Open Database"}, "ground_state": {"method": "r²SCAN", "program": "dft", "energy_above_hull_meV_per_atom": 0, "magnetic_order": "none"}, "notes_on_the_results": {"notes": ["The remaining notes are on the crystal's structure and ground state.", "An estimate puts this formula's other structure higher. It rests on a stored DFT result in the DFT code's r²SCAN+rVV10, shifted by a fit to the scale of the DFT code's r²SCAN. Only the shift depends on a structure that a learned potential relaxed."]}, "run_times": {"this_property": ["r²SCAN relaxation in a fixed cell for the elastic constants, 9 runs (28 atoms, 48 k-points): from 20 s (4 steps) to 40 s (6 steps) on 16 vCPUs (AMD EPYC), summing to 4.6 min."]}}